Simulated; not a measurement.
{"material": "amorphous Sb₉As₇Se₈₄", "nominal_atomic_percent": {"As": 7.0, "Sb": 9.0, "Se": 84.0}, "how_its_cells_were_made": "A learned potential (a NEP) cooled 6 melts of about 100 atoms (starting temperature 1200 K) at 0.7 K/ps, under 0.3 GPa, and another, PET-MAD, annealed them. VASP, in r²SCAN+rVV10 without spin, then relaxed each glass's atoms and volume at 0 K. The melts were cooled under a load, which was chosen to bring six trial glasses near their measured densities. So fast a quench leaves more disorder than a real glass has, and the composition may really crystallise or unmix.", "cell": "Number 5 of 6. One cell's values scatter about the glass's.", "atoms_in_the_cell": {"As": 7, "Sb": 9, "Se": 84}, "structure": {"method": "A learned potential's quench, last relaxed in r²SCAN+rVV10 by our DFT code.", "cubic_cell_side_angstrom": 14.512, "positions_angstrom": {"As": [[1.94, 2.46, 0.03], [7.73, 4.62, 2.07], [9.86, 14.07, 11.68], [5.63, 13.47, 5.7], [4.71, 1.91, 3.9], [1.41, 8.45, 6.29], [12.39, 13.78, 3.11]], "Sb": [[9.71, 7.66, 0.2], [0.71, 0.66, 11.59], [13.96, 6.39, 9.26], [7.94, 6.71, 6.49], [0.09, 14.0, 8.31], [13.94, 1.93, 5.14], [5.8, 8.83, 14.23], [14.16, 5.44, 4.59], [2.98, 5.57, 3.16]], "Se": [[5.77, 11.73, 2.25], [10.89, 9.69, 1.24], [7.42, 8.55, 2.07], [5.3, 0.39, 7.58], [11.63, 0.62, 1.25], [14.35, 11.62, 7.17], [4.0, 0.46, 2.07], [12.05, 6.65, 13.71], [10.11, 3.8, 13.75], [6.37, 6.29, 9.96], [3.27, 4.39, 13.95], [0.23, 5.13, 12.49], [1.78, 3.84, 4.7], [14.37, 13.78, 13.71], [8.11, 3.49, 4.18], [10.79, 13.68, 8.12], [0.2, 0.32, 3.13], [0.42, 9.13, 14.27], [0.43, 11.1, 3.2], [10.85, 13.07, 0.32], [9.02, 9.86, 11.18], [10.51, 8.07, 10.7], [2.79, 6.58, 7.01], [6.9, 2.7, 9.52], [4.33, 6.55, 5.25], [4.55, 10.0, 6.04], [13.45, 2.87, 9.3], [4.84, 8.85, 11.75], [12.45, 3.07, 2.99], [1.77, 12.44, 13.9], [8.34, 9.87, 13.41], [9.4, 13.21, 3.57], [11.75, 0.42, 5.12], [5.26, 11.5, 14.46], [10.72, 5.54, 4.37], [7.87, 9.06, 7.59], [7.66, 6.07, 11.94], [5.97, 14.19, 11.15], [8.71, 12.94, 1.32], [1.79, 9.56, 9.01], [12.35, 8.36, 12.14], [3.82, 12.13, 6.68], [6.61, 6.6, 3.05], [11.77, 2.82, 7.61], [13.74, 4.85, 2.09], [6.84, 2.2, 7.25], [9.28, 5.48, 8.46], [6.15, 6.16, 13.69], [0.97, 7.55, 3.91], [11.35, 5.14, 7.38], [0.96, 12.96, 4.53], [1.62, 7.58, 10.25], [2.4, 4.65, 11.77], [8.9, 2.02, 0.2], [0.61, 4.22, 8.34], [2.92, 1.13, 12.78], [14.27, 3.04, 13.58], [1.22, 10.58, 12.59], [6.35, 14.33, 13.55], [10.07, 5.51, 2.04], [7.11, 1.42, 3.74], [5.55, 9.08, 7.96], [3.78, 12.79, 2.9], [1.56, 0.64, 6.59], [1.93, 13.44, 10.07], [7.66, 12.53, 6.6], [8.65, 11.33, 4.85], [8.9, 14.16, 9.47], [10.21, 3.2, 11.47], [12.53, 8.59, 2.61], [11.55, 1.28, 11.48], [14.12, 10.56, 9.25], [11.75, 12.52, 11.31], [4.81, 3.7, 2.34], [6.42, 12.01, 10.56], [13.74, 7.71, 7.03], [6.65, 2.1, 13.9], [9.99, 7.63, 5.21], [11.16, 11.66, 9.22], [5.19, 4.26, 9.87], [12.94, 10.2, 4.22], [4.36, 11.08, 11.44], [2.03, 7.44, 14.44], [3.71, 8.24, 1.34]]}}, "density": {"method": "The volume that VASP's r²SCAN+rVV10 gave after the learned potential's quench.", "known_error": "It was about 4% under the measured density in 32 chalcogenide glasses and films.", "g_per_cm3": 4.48}, "thermal_conductivity": {"method": "Calculated by the harmonic theory of Allen and Feldman, in r²SCAN+rVV10 without spin, by our plane-wave PAW DFT code. That relaxed the cell's atoms again at its volume, to 0.003 eV/Å, and found its force constants by perturbation theory, at 300 eV and Γ. They were interpolated to 4×4×4 wavevectors, with the long-ranged forces of the Born charges. A mode's diffusivity sums its couplings to the others by the heat flux, and we gave that sum's delta function a Gaussian's standard deviation of 0.35 meV, which is four spacings of the lower half of the modes. The modes have Bose–Einstein statistics, and the structure is frozen at every temperature. Anharmonicity, the long free paths of sound waves, any electrons' heat and a film's interfaces are left out.", "known_error": "It usually reads low, and it failed its check on changes. For about 35 chalcogenide glasses and films at room temperature, it gave a median of about 0.75 of the measured value, and 0.6 to 1.15 for eight in ten. Most bulk selenides read about 0.7, as did Ge₂Sb₂Te₅, the best-measured film, while one laboratory's films and two Te-rich glasses mostly read high. It followed the changes among bulk Ge–Ga–Se glasses, but among like tellurides it did worse than assuming none. Other temperatures are unchecked, and many such glasses soften or crystallise below 600 K.", "at_300_k_w_per_m_k": 0.13, "along_x_y_and_z_at_300_k_w_per_m_k": [0.125, 0.155, 0.111], "by_temperature_w_per_m_k": {"100 K": 0.121, "150 K": 0.127, "200 K": 0.129, "250 K": 0.13, "300 K": 0.13, "400 K": 0.131, "500 K": 0.131, "600 K": 0.131}}, "run_times": ["r²SCAN+rVV10 relaxation, perturbation theory with a field and Allen–Feldman sums in our DFT code (100 atoms): 1,374 s on 16 vCPUs (AMD EPYC)."]}